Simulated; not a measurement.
{"formula": "PbTeO3", "space_group": "P4_1", "property": "point defect", "of": {"defect": "Pb on Te's site"}, "method": {"name": "DD-RSH-CAM supercell at one k-point, with the atoms held where r²SCAN left them after a search in PBEsol, and corrected for its size", "program": "VASP 6.6.1, with our DFT code for the band gap and the permittivities, and pydefect 0.10.1 for the correction"}, "notes": ["Charges from +2 to −2 were calculated, in a supercell of 80 atoms whose images lie 10.7 Å apart. There, at one mean-value k-point, away from Γ, VASP relaxed 16 defect structures with PBEsol, and then, with r²SCAN, the best at each charge that the defect held. A relaxation stops, often at its first step in the second functional, once it is predicted to gain under 4 meV more in the first or 8 meV in the second, and that gain is counted. One that runs out of steps may have up to 50 meV left. The size correction (after Kumagai and Oba) uses a static permittivity of 22 to 28 by axis.", "VASP then ran DD-RSH-CAM on six of the defect's structures and on the perfect cell, with the atoms held. Those are the states that were stable in r²SCAN or might become so, and the hybrid hasn't tested any other charge. The valence-band top is the perfect cell's highest level, moved by r²SCAN's step from its k-point to the true top, and the gap of 4.6 eV is DD-RSH-CAM's by our DFT code. These values leave out spin–orbit coupling, which narrows the ground state's gap by 0.19 eV. DD-RSH-CAM's share of exact exchange falls from 100% at short range to 20% at long range, which is the inverse of the crystal's electronic permittivity, and is half way between at 0.4 Å.", "This Pb has no valence electron left to give once the defect's charge is 0, so at +2 the further holes are on the host's atoms. Only the nearest neighbours are listed, so longer bonds may be left out.", "The remaining notes are on the crystal's structure and ground state.", "The gap in r²SCAN is typically 20 to 30% too narrow, by our tests.", "With spin–orbit coupling a gap in r²SCAN is usually too narrow, so it needn't be nearer the real one than the gap without."], "caution": "Some of these results are doubtful; see the notes after them.", "structure": {"cell": {"a": 5.363, "c": 11.998}, "sites": [["Pb", "4a", 0.2442, 0.2441, 0], ["Te", "4a", 0.2497, 0.2562, 0.4913], ["O", "4a", 0.018, 0.6143, 0.3387], ["O", "4a", 0.0634, 0.8801, 0.9521], ["O", "4a", 0.1215, 0.4773, 0.5976]], "relaxed_in": "r²SCAN", "starting_structure": "a calculated one from the Materials Project"}, "values": {"host_band_gap_eV": 4.59, "stable_charges": [2, 1, 0, -2], "transition_levels": [{"charges": "+2/+1", "above_valence_band_eV": 1.02, "below_conduction_band_eV": 3.57}, {"charges": "+1/0", "above_valence_band_eV": 1.14, "below_conduction_band_eV": 3.45}, {"charges": "0/-2", "above_valence_band_eV": 2.03, "below_conduction_band_eV": 2.56}]}, "ground_state": {"method": "r²SCAN", "program": "our DFT code", "energy_above_hull_meV_per_atom": 0, "magnetic_order": "none"}, "notes_on_the_results": {"notes": ["As the Fermi level rises through the gap, the defect's charge goes from +2 to +1, then 0, then −2. (+2/+1) lies 1.02 eV above the valence-band top and 3.57 eV below the conduction-band bottom. (+1/0) lies 1.14 eV above the valence-band top and 3.45 eV below the conduction-band bottom. (0/−2) lies 2.03 eV above the valence-band top and 2.56 eV below the conduction-band bottom. It takes more than one electron at once (negative U), and there the charge −1 lies 0.16 eV higher.", "Counting from the valence-band top, the study from r²SCAN's energies, in HSE06's gap of 3.8 eV, has (+2/0) at 0.64 eV; (0/−2) at 1.46 eV. That puts (+2/0) 3.18 eV and (0/−2) 2.37 eV below HSE06's conduction-band bottom.", "At a charge of −2, it has 3 O at 2.21 to 2.30 Å, where Te had 3 O at 1.88 Å. At a charge of 0, it has 5 O at 2.06 to 2.44 Å, where Te had 3 O at 1.88 Å, and lies 0.4 Å off the site. At a charge of +1, with one unpaired electron and 56% of the atoms' spin on one O, it has 5 O at 2.04 to 2.35 Å, where Te had 3 O at 1.88 Å, and lies 0.4 Å off the site. At a charge of +2, it has 5 O at 2.05 to 2.36 Å, where Te had 3 O at 1.88 Å, and lies 0.3 Å off the site, and 4 O atoms have moved 0.6 to 0.7 Å off their sites.", "At a charge of +2, DD-RSH-CAM leaves a force of 1.2 eV/Å, net of any in the perfect cell, on an atom, so that state might gain up to some tenths of an eV by relaxing.", "The charge +1 is stable by only 0.06 eV, which is within this method's error, so it may not be stable at all. In the study in r²SCAN, the last hole at a charge of +1 is bound hardly more deeply, if at all, than one that traps itself in the perfect crystal, which gains 0.41 eV with its self-interaction avoided. So it may belong or pass to the host, and that charge may not be stable. In our tests on nine oxides of Zn, Cd or main-group metals, DD-RSH-CAM's gap was always wider than the measured one, by 0.7 eV on average. So this gap may be too wide, and levels may lie nearer one edge or both than is given."], "on_the_method": {"known_error": "This sort of defect wasn't checked systematically, but donors' levels deeper than 0.1 eV were 0.4 eV from measured ones on average, and anion vacancies' 0.2 eV."}}, "run_times": {"this_property": ["Our DFT code, r²SCAN DFPT permittivity and Born charges with their ground state (20 atoms, 36 k-points, further k-points of its own for the field's response): 1.7 min on 4 vCPUs (Intel Xeon Platinum 8259CL).", "Our DFT code, RPA@r²SCAN dielectric matrix at one q-point with its ground state (20 atoms, 2 k-points, 1,440 empty bands, 150 eV screening cutoff): 54 s on 16 vCPUs (Intel Xeon).", "Our DFT code, DD-RSH-CAM single point (20 atoms, 16 k-points): 61 s on 16 vCPUs (AMD EPYC).", "Our DFT code, DD-RSH-CAM's screened stand-in single point with band energies (20 atoms, 16 k-points, bands at 3 k-points): 1.7 min on 16 vCPUs (Intel Xeon).", "Our DFT code, r²SCAN single point (20 atoms, 36 k-points): 16 s on 4 vCPUs (Intel Xeon 6975P-C).", "Our DFT code, HSE06 single point with band energies (20 atoms, 16 k-points, bands at 3 k-points): 86 s on 16 vCPUs (Intel Xeon).", "Our DFT code, r²SCAN single point with band energies (20 atoms, 64 k-points, bands at 4 k-points): 12 s on 4 vCPUs (AMD EPYC 9R45).", "Our DFT code, r²SCAN DFPT Γ-point phonons, permittivity and Born charges with their ground state (20 atoms, 36 k-points, further k-points of its own for the field's response): 4.5 min on 4 vCPUs (Intel Xeon Platinum 8375C).", "pydefect, finite-size charge corrections, 29 runs: 2 to 7 s each on 4 vCPUs (AMD EPYC), summing to 90 s.", "Its runs, timed or not, include those on the perfect crystal, and the semilocal search for the defect's structures."]}}